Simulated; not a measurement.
{"formula": "BaSnGeO5", "space_group": "C2/c", "property": "infrared spectrum", "method": {"name": "r²SCAN, from the harmonic vibrations at Γ and the Born charges", "program": "dft", "known_error": "In our tests of r²SCAN on 200 measured infrared and Raman lines of 41 crystals, half of the frequencies were within 1.6% and nine in ten within 7%, soft ones worst, but no intensity was compared with a measurement."}, "notes": ["By symmetry, the optical modes are 9Ag + 12Bg, seen in Raman spectra alone; and 11Au + 13Bu, seen in infrared spectra alone.", "Only a few kinds of bond are examined in naming a mode's motion, so it may also stretch others.", "The lines are at their harmonic, transverse frequencies. Stability away from Γ wasn't calculated. Intensities are areas, averaged over directions and for a mole of the formula as it's written. A relative one has the largest as 100, and is null where symmetry forbids the line. Brackets give the direction of the field that is absorbed. Only the main shares of the kinetic energy are given.", "The values leave out spin–orbit coupling.", "The remaining notes are on the crystal's structure and ground state.", "The gap in r²SCAN is typically 20 to 30% too narrow, by our tests."], "caution": "Some of these results are doubtful; see the notes after them.", "values": {"infrared_active_lines": 24, "strongest_line_cm-1": 697, "its_intensity_km_per_mol": 783, "total_intensity_km_per_mol": 5379, "highest_polar_longitudinal_frequency_cm-1": 831, "lines": [{"frequency_cm-1": 25, "symmetry": "Bg", "relative_intensity": null, "raman_active": true, "kinetic_energy": "Ba 63%, O 23%"}, {"frequency_cm-1": 61, "symmetry": "Bu (⊥ b)", "relative_intensity": 5, "raman_active": false, "kinetic_energy": "Ba 59%, Sn 26%"}, {"frequency_cm-1": 83, "symmetry": "Bg", "relative_intensity": null, "raman_active": true, "kinetic_energy": "O 50%, Ba 35%"}, {"frequency_cm-1": 118, "symmetry": "Ag", "relative_intensity": null, "raman_active": true, "kinetic_energy": "Ba 77%"}, {"frequency_cm-1": 127, "symmetry": "Bu (⊥ b)", "relative_intensity": 2, "raman_active": false, "kinetic_energy": "Ba 50%, Sn 28%"}, {"frequency_cm-1": 127, "symmetry": "Au (∥ b)", "relative_intensity": 0, "raman_active": false, "kinetic_energy": "Sn 66%, Ba 22%"}, {"frequency_cm-1": 128, "symmetry": "Bg", "relative_intensity": null, "raman_active": true, "kinetic_energy": "Ba 78%"}, {"frequency_cm-1": 156, "symmetry": "Bu (⊥ b)", "relative_intensity": 8, "raman_active": false, "kinetic_energy": "Sn 61%, O 26%"}, {"frequency_cm-1": 176, "symmetry": "Au (∥ b)", "relative_intensity": 3, "raman_active": false, "kinetic_energy": "Sn 39%, Ba 36%, O 21%"}, {"frequency_cm-1": 191, "symmetry": "Bu (⊥ b)", "relative_intensity": 16, "raman_active": false, "kinetic_energy": "O 40%, Ge 30%, Sn 28%"}, {"frequency_cm-1": 202, "symmetry": "Ag", "relative_intensity": null, "raman_active": true, "kinetic_energy": "Ge 47%, O 32%, Ba 21%"}, {"frequency_cm-1": 203, "symmetry": "Bu (⊥ b)", "relative_intensity": 37, "raman_active": false, "kinetic_energy": "Ge 38%, Sn 36%, O 22%"}, {"frequency_cm-1": 204, "symmetry": "Bg", "relative_intensity": null, "raman_active": true, "kinetic_energy": "Ge 57%, O 27%, Ba 16%"}, {"frequency_cm-1": 221, "symmetry": "Bu (⊥ b)", "relative_intensity": 31, "raman_active": false, "kinetic_energy": "O 56%, Sn 31%"}, {"frequency_cm-1": 225, "symmetry": "Bg", "relative_intensity": null, "raman_active": true, "kinetic_energy": "O 88%"}, {"frequency_cm-1": 230, "symmetry": "Au (∥ b)", "relative_intensity": 8, "raman_active": false, "kinetic_energy": "O 73%, Sn 25%"}, {"frequency_cm-1": 233, "symmetry": "Bg", "relative_intensity": null, "raman_active": true, "kinetic_energy": "O 61%, Ge 38%"}, {"frequency_cm-1": 256, "symmetry": "Ag", "relative_intensity": null, "raman_active": true, "kinetic_energy": "O 93%"}, {"frequency_cm-1": 257, "symmetry": "Bu (⊥ b)", "relative_intensity": 4, "raman_active": false, "kinetic_energy": "O 86%"}, {"frequency_cm-1": 262, "symmetry": "Au (∥ b)", "relative_intensity": 21, "raman_active": false, "kinetic_energy": "Sn 43%, Ge 31%, O 26%"}, {"frequency_cm-1": 267, "symmetry": "Au (∥ b)", "relative_intensity": 37, "raman_active": false, "kinetic_energy": "Sn 50%, O 40%"}, {"frequency_cm-1": 292, "symmetry": "Bu (⊥ b)", "relative_intensity": 29, "raman_active": false, "kinetic_energy": "O 91%"}, {"frequency_cm-1": 300, "symmetry": "Bg", "relative_intensity": null, "raman_active": true, "kinetic_energy": "O 100%"}, {"frequency_cm-1": 318, "symmetry": "Ag", "relative_intensity": null, "raman_active": true, "kinetic_energy": "O 98%"}, {"frequency_cm-1": 356, "symmetry": "Au (∥ b)", "relative_intensity": 33, "raman_active": false, "kinetic_energy": "O 81%"}, {"frequency_cm-1": 359, "symmetry": "Bu (⊥ b)", "relative_intensity": 36, "raman_active": false, "kinetic_energy": "O 78%, Ge 18%"}, {"frequency_cm-1": 371, "symmetry": "Ag", "relative_intensity": null, "raman_active": true, "kinetic_energy": "O 89%"}, {"frequency_cm-1": 389, "symmetry": "Au (∥ b)", "relative_intensity": 1, "raman_active": false, "kinetic_energy": "O 86%"}, {"frequency_cm-1": 396, "symmetry": "Bg", "relative_intensity": null, "raman_active": true, "kinetic_energy": "O 80%, Ge 19%"}, {"frequency_cm-1": 401, "symmetry": "Ag", "relative_intensity": null, "raman_active": true, "kinetic_energy": "O 97%"}, {"frequency_cm-1": 423, "symmetry": "Au (∥ b)", "relative_intensity": 40, "raman_active": false, "kinetic_energy": "O 76%, Sn 24%"}, {"frequency_cm-1": 435, "symmetry": "Bu (⊥ b)", "relative_intensity": 41, "raman_active": false, "kinetic_energy": "O 73%, Ge 17%"}, {"frequency_cm-1": 444, "symmetry": "Bg", "relative_intensity": null, "raman_active": true, "kinetic_energy": "O 92%"}, {"frequency_cm-1": 474, "symmetry": "Ag", "relative_intensity": null, "raman_active": true, "kinetic_energy": "O 95%"}, {"frequency_cm-1": 482, "symmetry": "Au (∥ b)", "relative_intensity": 11, "raman_active": false, "kinetic_energy": "O 89%"}, {"frequency_cm-1": 634, "symmetry": "Bg", "relative_intensity": null, "raman_active": true, "kinetic_energy": "O 88%", "motion": "stretches Ge–O"}, {"frequency_cm-1": 659, "symmetry": "Bg", "relative_intensity": null, "raman_active": true, "kinetic_energy": "O 85%, Ge 15%", "motion": "stretches Ge–O"}, {"frequency_cm-1": 666, "symmetry": "Bu (⊥ b)", "relative_intensity": 93, "raman_active": false, "kinetic_energy": "O 85%", "motion": "stretches Ge–O"}, {"frequency_cm-1": 676, "symmetry": "Ag", "relative_intensity": null, "raman_active": true, "kinetic_energy": "O 85%, Ge 15%", "motion": "stretches Ge–O"}, {"frequency_cm-1": 690, "symmetry": "Au (∥ b)", "relative_intensity": 96, "raman_active": false, "kinetic_energy": "O 83%, Ge 17%", "motion": "stretches Ge–O"}, {"frequency_cm-1": 697, "symmetry": "Bu (⊥ b)", "relative_intensity": 100, "raman_active": false, "kinetic_energy": "O 85%", "motion": "stretches Ge–O"}, {"frequency_cm-1": 761, "symmetry": "Au (∥ b)", "relative_intensity": 2, "raman_active": false, "kinetic_energy": "O 99%", "motion": "stretches Ge–O"}, {"frequency_cm-1": 768, "symmetry": "Ag", "relative_intensity": null, "raman_active": true, "kinetic_energy": "O 100%", "motion": "stretches Ge–O"}, {"frequency_cm-1": 780, "symmetry": "Bu (⊥ b)", "relative_intensity": 34, "raman_active": false, "kinetic_energy": "O 91%"}, {"frequency_cm-1": 817, "symmetry": "Bg", "relative_intensity": null, "raman_active": true, "kinetic_energy": "O 94%"}]}, "structure": {"cell": {"a": 7.101, "b": 9.57, "c": 7.412, "beta": 113.46}, "sites": [["Ba", "4e", 0, 0.3382, 0.25], ["Sn", "4a", 0, 0, 0], ["Ge", "4e", 0, 0.6918, 0.25], ["O", "4e", 0, 0.0688, 0.25], ["O", "8f", 0.096, 0.2026, 0.6099], ["O", "8f", 0.1896, 0.4205, 0.9142]], "relaxed_in": "r²SCAN", "starting_structure": "a calculated one from the Alexandria database"}, "ground_state": {"method": "r²SCAN", "program": "dft", "energy_above_hull_meV_per_atom": 19, "magnetic_order": "none"}, "notes_on_the_results": {"notes": ["The second strongest line, at 690 cm⁻¹, is 96% as strong as the strongest, so a small error could make them change places.", "The Born charges, as means over directions and each element's atoms, are 2.69 for Ba, 4.34 for Sn, 3.34 for Ge and −2.07 for O. A line's dipole needn't follow from the mean Born charges, since their principal values run from −3.08 to −1.34 for O."]}, "run_times": {"this_property": ["r²SCAN DFPT Γ-point phonons, permittivity and Born charges with their ground state (16 atoms, 45 k-points, further k-points of its own for the field's response): 58 s on 16 vCPUs (Intel Xeon)."]}}